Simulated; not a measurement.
{"formula": "SrCaY2Te4", "space_group": "P2/m", "property": "band gap", "method": {"name": "HSE06, without phonons or spin–orbit coupling, but for the values that name the coupling", "program": "dft", "known_error": "In our tests HSE06 closed several narrow gaps, of up to 0.3 eV, and an optical one of 0.75 eV. A zero can also be false where the real crystal has a lower symmetry."}, "notes": ["The calculation keeps the crystal's symmetry, so it could miss a gap that needs orbitals or charges to order, or atoms to pair."], "values": {"band_gap_eV": 0.0, "band_gap_with_spin_orbit_eV": 0.0}, "structure": {"cell": {"a": 7.656, "b": 4.419, "c": 7.806, "beta": 109.03}, "sites": [["Sr", "1a", 0, 0, 0], ["Ca", "1e", 0.5, 0.5, 0], ["Y", "1f", 0, 0.5, 0.5], ["Y", "1g", 0.5, 0, 0.5], ["Te", "2m", 0.2523, 0, 0.7411], ["Te", "2n", 0.2595, 0.5, 0.2629]], "relaxed_in": "r²SCAN+rVV10", "starting_structure": "a calculated one from the Alexandria database"}, "ground_state": {"method": "r²SCAN+rVV10", "program": "dft", "energy_above_hull_meV_per_atom": 38, "band_gap_eV": 0.0, "band_gap_with_spin_orbit_eV": 0.0, "magnetic_order": "none"}, "notes_on_the_results": {"notes": ["When HSE06 is made self-consistent with spin–orbit coupling, there is still no gap."]}, "run_times": {"this_property": ["HSE06 single point with band energies (8 atoms, 54 k-points, bands at 11 k-points): 22 s on 16 vCPUs (AMD EPYC).", "r²SCAN+SOC single point with band energies (8 atoms, 120 k-points, with a search for the band edges over many further k-points): 18 s on 16 vCPUs (AMD EPYC).", "HSE06+SOC single point with band energies (8 atoms, 54 k-points, bands at 1 k-point): 90 s on 32 vCPUs (AMD EPYC).", "r²SCAN single point (8 atoms, 36 k-points): 9 s on 4 vCPUs (AMD EPYC).", "r²SCAN single point (8 atoms, 378 k-points): 12 s on 16 vCPUs (AMD EPYC).", "r²SCAN single point with band energies (8 atoms, 200 k-points, bands at 265 k-points): 15 s on 16 vCPUs (AMD EPYC).", "Together these used 66 vCPU-minutes."]}}